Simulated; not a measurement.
{"formula": "Bi3ScS6", "space_group": "R-3", "property": "lattice thermal conductivity", "of": {"temperature_K": 600}, "method": {"name": "the phonons' Boltzmann equation with three-phonon, four-phonon and isotope scattering, and wave-like tunnelling between branches, on forces from r²SCAN+rVV10", "program": "The DFT code, phono3py 4.13 and FourPhonon 1.3, with our own scripts for the force constants", "known_error": "In our tests near 300 K, some in PBEsol, crystals that were too anharmonic for this method or had imaginary modes came out at 0.3 to 4 times the measured value."}, "notes": ["The crystal is taken as perfectly ordered, and any mixing of its elements on one kind of site, as in a solid solution, would usually lower the conductivity, and greatly if their masses differ widely.", "An element's sites are numbered in the order in which the structure lists them.", "Wavevectors q are in the reciprocal axes of the conventional cell.", "The vibrations are calculated without spin–orbit coupling, which can shift them with such heavy atoms.", "The remaining notes are on the crystal's structure and ground state.", "Without spin–orbit coupling, the gap in r²SCAN+rVV10 of a compound of Pb, Bi or Po can be far wider than the real one, as it is in PbTe and Bi₂Te₃.", "With spin–orbit coupling a gap in r²SCAN+rVV10 is usually too narrow, so it needn't be nearer the real one than the gap without."], "caution": "Some of these results are doubtful; see the notes after them.", "structure": {"cell": {"a": 11.742, "c": 13.084}, "sites": [["Bi", "18f", 0.0562, 0.2656, 0.1986], ["Sc", "3a", 0, 0, 0], ["Sc", "3b", 0, 0, 0.5], ["S", "18f", 0.0297, 0.1985, 0.3957], ["S", "18f", 0.0323, 0.1896, 0.8828]], "relaxed_in": "r²SCAN+rVV10", "starting_structure": "a calculated one from the Alexandria database"}, "values": {"conductivity_W_per_m_K": null}, "ground_state": {"method": "r²SCAN+rVV10", "program": "dft", "energy_above_hull_meV_per_atom": 62, "magnetic_order": "none"}, "notes_on_the_results": {"notes": ["The conductivity isn't settled, since at 600 K the calculated widths of its phonons are on average 11.7% of their frequencies, and we trust this perturbation theory only up to 8%. The fitted force constants give no imaginary phonon.", "The solution itself came to 0.86 W/(m K), as a mean over directions. That and the figures below may be far off, and count as no values. In our tests, crystals that were too anharmonic mostly came out at 0.4 to 0.9 times their measured conductivities, but CuI at 4 times. The force constants were fitted to the forces in 70 randomly displaced supercells, with Born charges found by perturbation theory with r²SCAN.", "By direction, the solution came to 0.90 W/(m K) in the plane of a and b, and 0.78 along c.", "The heat capacity is 1.56 MJ/(m³ K). In displacements as large as classical thermal motion's, the cubic forces are 29% of the harmonic ones. The strongest bonds set that figure, which says little of a loosely held atom. Over all the modes, most of which carry little heat, the phonons' widths are on average 11.7% of their frequencies. Four-phonon collisions make 16% of the scattering of those that carry the heat.", "Half of the heat is carried by phonons below 24 cm⁻¹, and nine tenths below 84, in a spectrum that reaches 347. Half is carried by free paths of over 21 nm, in modes that hold 0.40% of the heat capacity. Half is carried by phonons that are faster than 1.7 km/s, and half by those that live longer than 7.8 ps. These medians follow whichever modes still carry the heat, so more scattering can raise them.", "By frequency, in steps of 20 cm⁻¹ from zero, the shares of the heat are 37, 39, 7, 6, 3, 1, 1, 1 and 0%, with 5% above 180. By branch, counted from the lowest at each wavevector, the first 6 carry 29, 32, 15, 1, 1 and 1%, and the other 54 together 20%.", "These are the 8 modes with the largest shares of the heat on this mesh of 375 wavevectors, each with its number of equivalent wavevectors, its frequency, speed and lifetime, and their joint share: branch 2 at q = (1/5, 0, 0), ×6, 13 cm⁻¹, 1.9 km/s, 38 ps, 7.5%; branch 1 at q = (1/5, 0, 0), ×6, 12 cm⁻¹, 1.8 km/s, 35 ps, 5.7%; branch 3 at q = (1/5, 0, 0), ×6, 24 cm⁻¹, 3.4 km/s, 7.2 ps, 4.4%; branch 3 at q = (0, 0, 1/5), ×2, 18 cm⁻¹, 3.4 km/s, 21 ps, 3.5%; branch 2 at q = (1/5, 0, 1/5), ×6, 16 cm⁻¹, 1.9 km/s, 22 ps, 3.4%; branch 3 at q = (1/5, 0, 1/5), ×6, 30 cm⁻¹, 3.3 km/s, 7.0 ps, 3.2%; branch 1 at q = (0, 0, 1/5), ×2, 9 cm⁻¹, 1.8 km/s, 70 ps, 3.1%; branch 2 at q = (0, 0, 1/5), ×2, 9 cm⁻¹, 1.8 km/s, 70 ps, 3.1%. The modes nearest Γ also stand for the longer waves that the mesh misses, so their shares, and those of the lowest frequencies, depend on the mesh. The four-phonon rates are sampled at random, so the lifetime and share of a mode that is scattered mostly that way can be far off.", "It would be 11% higher without four-phonon scattering, the same with one isotope of each element, and the same by relaxation times, which treat every collision as resisting the flow. Tunnelling between modes gives 45% of it, or 0.39 W/(m K), which is left out of the shares of the heat above. Our own correction for the longest sound waves, which phono3py's mesh samples poorly, gives 10% of the conductivity. In grains of 100 nm, whose walls scatter every phonon, it is 0.75 W/(m K), or 87% as much. Of the heat in those grains, tunnelling aside, half is carried below 28 cm⁻¹ and nine tenths below 108, and the lowest three branches carry 69%. With the bulk crystal's tunnelling, the conductivity within such a grain is 0.80 W/(m K) along a, 0.80 along b and 0.66 along c. Tunnelling isn't calculated again for the mean values without four-phonon scattering, with one isotope of each element and in grains, but is held at 0.39 W/(m K).", "By the fitted force constants, the lowest optical mode at Γ is 40 cm⁻¹, with 80% of its kinetic energy on Bi and 16% on S (10% on S2); and the lowest mode of the waves that double the cell, at q = (1/2, 0, 1/2), is 29 cm⁻¹, with 77% of its kinetic energy on Bi and 19% on S (15% on S1). Under 40 cm⁻¹ the fit can be off by tens of cm⁻¹, and can hide a weak instability.", "At 600 K its phonons are strongly damped. Heat then also shifts their frequencies, which is left out, and can change the value by a third or more.", "A separate calculation of its harmonic spectrum, by frozen waves, found no imaginary mode at its own wavevectors."]}, "run_times": {"this_property": ["Drawing of randomly displaced supercells: 2 s on 4 vCPUs (Intel Xeon).", "r²SCAN+rVV10 single point, 19 runs: from 3 s (80 atoms, 4 k-points) to 4 s (100 atoms, 2×2×2 k-mesh) on one H100 GPU, summing to 62 s.", "r²SCAN+rVV10 single point, 40 runs: from 18 s (80 atoms, 2 k-points) to 3.4 min (100 atoms, 2 k-points) on 4 vCPUs, summing to 41 min.", "r²SCAN+rVV10 single point, 15 runs: from 8 s (60 atoms, 4 k-points) to 38 s (100 atoms, 4 k-points) on 16 vCPUs (AMD EPYC), summing to 5.6 min.", "r²SCAN DFPT permittivity and Born charges with their ground state (20 atoms, 32 k-points, further k-points of its own for the field's response): 47 s on 16 vCPUs (AMD EPYC).", "phono3py and FourPhonon, phonon Boltzmann transport with three-phonon scattering and randomly sampled four-phonon processes, after a fit of force constants to given forces (20 atoms, 375 three-phonon q-points): 4.7 min on 16 vCPUs (AMD EPYC).", "Together these used 5.7 vCPU-hours and 62 s of an H100."]}}